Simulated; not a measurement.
{"formula": "Pd3Au2Sn2", "space_group": "C2/m", "property": "Mössbauer parameters", "of": {"nucleus": "197Au"}, "method": {"name": "r²SCAN", "program": "dft", "known_error": "Those of linear gold(I) were 11 to 38% too small, and those of square-planar gold(III) up to 1.9 mm/s off, most of all where the measured one is near zero."}, "notes": ["Spin–orbit coupling is left out, which can move the gradients at and beside Au and Sn. In our tests it moved some heavy elements' by next to nothing, and Bi's in Bi₂Se₃ by over half."], "structure": {"cell": {"a": 8.898, "b": 4.14, "c": 6.762, "beta": 100.1}, "sites": [["Pd", "2a", 0, 0, 0], ["Pd", "4i", 0.279, 0, 0.8427], ["Au", "4i", 0.1378, 0, 0.4172], ["Sn", "4i", 0.4188, 0, 0.2395]], "relaxed_in": "r²SCAN", "starting_structure": "a calculated one from the Alexandria database"}, "values": {"sites": {"Au": {"isomer_shift_mm_per_s": null, "quadrupole_splitting_mm_per_s": -0.91, "Vzz_1e21_V_per_m2": -8.5, "asymmetry": 0.18, "Vzz_axis": "at 20° to its shortest bond (to Pd)"}}}, "ground_state": {"method": "r²SCAN", "program": "dft", "energy_above_hull_meV_per_atom": 67, "magnetic_order": "none"}, "notes_on_the_results": {"notes": ["The parameters are for atoms at rest. Velocities are for the γ ray of 77.3 keV. The splitting has the sign of eQVzz, for the ground level's tabulated quadrupole moment Q of +547 mb (Stone, IAEA, INDC(NDS)-0833, 2021).", "At Au the isomer shift comes out as +0.44 mm/s.", "By Löwdin's projections in the DFT code, Au's d orbitals hold 9.70 electrons, and dxy + dx²−y² − (dxz + dyz)/2 − dz² is −0.02, with z along the axis of Vzz. These counts move charge from anions to cations, so they compare only between sites with like neighbours, and to about 0.03 electron. A positive imbalance makes Vzz more positive, but uneven p orbitals, which aren't counted, often outweigh it.", "The isomer shift is against a source in Pt, from the density at the nucleus by a straight line that is fitted to the measured shifts of 12 sites. It misses those by nearly a fifth of their range, so the shift isn't given as a value."]}, "run_times": {"this_property": ["r²SCAN single point with electric field gradients (7 atoms, 3,240 k-points): 46 s on 16 vCPUs (Intel Xeon).", "r²SCAN single point with electric field gradients on a coarser k-mesh as a check (7 atoms, 1,600 k-points): 2.0 min on 4 vCPUs (Intel Xeon).", "r²SCAN single point (7 atoms, 768 k-points): 13 s on 16 vCPUs (AMD EPYC).", "Together these used 24 vCPU-minutes."]}}